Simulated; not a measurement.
{"formula": "PbZrO4", "space_group": "I4_1md", "property": "Pockels effect", "method": {"name": "r²SCAN perturbation theory for χ⁽²⁾, the Raman tensors, the Born charges and the vibrations at Γ, in a clamped cell at 0 K and at low optical frequency", "program": "The DFT code, with our own scripts for combining those by Veithen, Gonze and Ghosez's formula", "known_error": "In our tests on three crystals whose gaps in r²SCAN are under 1.5 eV, CdSe's r was 0.9 times the measured one, GaAs's 1.4 times, and CuCl's had the wrong sign."}, "notes": ["r is in Voigt's notation, with x, y and z along a, b and c. Symmetry gives the entries that aren't listed, and all change sign in the inverted crystal.", "Each largest value is over all polarisations of the light and directions of the field. The field's sense, which isn't given, is the one that makes r positive, and its parts' signs follow that.", "A field E changes the refractive index n by −n³rE/2.", "Where a cation has a lone pair, as Pb, Bi and Sn can, r²SCAN can greatly overstate the polar distortion, as it did in PbTiO₃ and Sn₂P₂S₆.", "The values leave out spin–orbit coupling.", "The remaining notes are on the crystal's structure and ground state.", "The gap in r²SCAN is typically 20 to 30% too narrow, by our tests."], "structure": {"cell": {"a": 6.94, "c": 6.709}, "sites": [["Pb", "4a", 0, 0, 0], ["Zr", "4a", 0, 0, 0.4937], ["O", "8b", 0, 0.3033, 0.5061], ["O", "8b", 0, 0.3074, 0.9905]], "relaxed_in": "r²SCAN", "starting_structure": "a calculated one from the Alexandria database"}, "values": {"largest_r_pm_per_V": 2.04, "largest_n3r_pm_per_V": 24.7, "largest_n3r_over_the_permittivity_along_the_field_pm_per_V": 1.08, "of_the_largest_r": {"light_polarised": "at θ = 90° from z, at any φ", "field": "along c", "electrons_part_pm_per_V": 0.13, "ions_part_pm_per_V": 1.91, "clamped_permittivity_along_the_field": 22.8, "vibrations_that_give_most": [{"frequency_cm-1": 318, "part_pm_per_V": 2.35, "kinetic_energy": "77% on O and 19% on Zr"}]}, "r_pm_per_V": {"r13": 2.04, "r51": -1.28, "r33": 0.2}, "electrons_parts_pm_per_V": {"r13": 0.13, "r51": 0.12, "r33": 0.28}, "ions_parts_pm_per_V": {"r13": 1.91, "r51": -1.4, "r33": -0.08}, "refractive_indices_for_light_polarised": {"across c": 2.292, "along c": 2.426}}, "ground_state": {"method": "r²SCAN", "program": "dft", "energy_above_hull_meV_per_atom": 67, "magnetic_order": "none"}, "notes_on_the_results": {"notes": ["The electrons' response keeps r²SCAN's own gap, which is about 1.3 eV on its k-mesh, though a mesh can miss the band edges. The cell is clamped, as above its acoustic resonances, so the part that a piezoelectric strain adds is left out.", "The product n³r is largest for about the same light and field as r.", "The ratio of n³r to the clamped permittivity along the field is largest for about the same light and field as r.", "The remaining notes are on the crystal's structure and ground state.", "Another structure of this formula, one built by analogy with a form of ZrGeO₄, in space group I4_1/a, lies 20 meV per atom below the crystal."]}, "run_times": {"this_property": ["r²SCAN DFPT Raman tensors and χ⁽²⁾ with their ground state (12 atoms, 4×4×4 k-mesh, 6×6×6 k-mesh for the density and further k-points of its own for the field's response): 99 s on 16 vCPUs (AMD EPYC).", "r²SCAN DFPT Γ-point phonons, permittivity and Born charges with their ground state (12 atoms, 192 k-points, further k-points of its own for the field's response): 39 s on 16 vCPUs (AMD EPYC).", "Together these used 37 vCPU-minutes."]}}